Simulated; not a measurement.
{"formula": "ZnGeN2", "space_group": "Pna2_1", "property": "point defect", "of": {"defect": "Al on Ge's site"}, "method": {"name": "HSE06 supercell at one k-point, with the atoms held where r²SCAN left them after a search in PBEsol, and corrected for its size", "program": "VASP 6.6.1, with our DFT code for the band gap and the permittivities, and pydefect 0.10.1 for the correction", "known_error": "Only two deep acceptors' levels were checked, which were 0.06 and 0.13 eV deeper than measured; it binds localised holes less deeply than our study in r²SCAN, by up to 2 eV in the widest gaps."}, "notes": ["Charges from +1 to −1 were calculated, in a supercell of 64 atoms whose images lie 9.9 Å apart. There, at one k-point, VASP relaxed seven defect structures with PBEsol, and then, with r²SCAN, the best at each charge that the defect held. A relaxation stops, often at its first step in the second functional, once it is predicted to gain under 4 meV more in the first or 8 meV in the second, and that gain is counted. One that runs out of steps may have up to 50 meV left. The size correction (after Kumagai and Oba) uses a static permittivity of 9.6 to 10.5 by axis.", "Only the nearest neighbours are listed, so longer bonds may be left out.", "The remaining notes are on the crystal's structure and ground state.", "The gap in r²SCAN is typically 20 to 30% too narrow, by our tests."], "caution": "Some of these results are doubtful; see the notes after them.", "values": {"host_band_gap_eV": 3.25, "stable_charges": [0, -1], "further_charges_may_be_stable": true, "transition_levels": [{"charges": "0/-1", "above_valence_band_eV": 0.19, "below_conduction_band_eV": 3.06}]}, "structure": {"cell": {"a": 5.447, "b": 6.425, "c": 5.187}, "sites": [["Zn", "4a", 0.0837, 0.1245, 0], ["Ge", "4a", 0.0766, 0.6254, 0.0009], ["N", "4a", 0.0661, 0.61, 0.3596], ["N", "4a", 0.0979, 0.1403, 0.393]], "relaxed_in": "r²SCAN", "starting_structure": "a measured one from the Crystallography Open Database"}, "ground_state": {"method": "r²SCAN", "program": "our DFT code", "energy_above_hull_meV_per_atom": 0, "magnetic_order": "none"}, "notes_on_the_results": {"notes": ["VASP then ran HSE06 on two of the defect's structures and on the perfect cell, with the atoms held. Those are the states that were stable in r²SCAN or might become so, and the hybrid hasn't tested any other charge. The valence-band top is the perfect cell's highest level, moved by r²SCAN's step from its k-point to the true top, and the gap of 3.3 eV is HSE06's by our DFT code.", "As the Fermi level rises through the gap, the defect's charge goes from 0 to −1. (0/−1) lies 0.19 eV above the valence-band top and 3.06 eV below the conduction-band bottom. No positive state was found to be stable in the gap (but no starting structure put a second hole into the first one's distortion).", "Counting from the valence-band top, the study from r²SCAN's energies, in the same gap, has (0/−1) at 0.28 eV.", "At a charge of −1, it has 4 N at 1.86 Å, where Ge had 4 N at 1.86 Å. At a charge of 0, with one unpaired electron and 57% of the atoms' spin on one N, it has 4 N at 1.83 to 1.94 Å, where Ge had 4 N at 1.86 Å.", "HSE06 often makes so wide a gap too narrow, by a few tenths of an eV or, in the widest, by over 2 eV, so levels may lie further from one edge or both than is given, and one just inside the true gap may be missed."]}, "run_times": {"this_property": ["Our DFT code, r²SCAN single point (16 atoms, 54 k-points): 8 s on 4 vCPUs (AMD EPYC).", "Our DFT code, HSE06 single point (16 atoms, 54 k-points): 57 s on 16 vCPUs (Intel Xeon).", "Our DFT code, r²SCAN single point with band energies (16 atoms, 108 k-points, bands at 4 k-points): 30 s on 4 vCPUs (Intel Xeon).", "Our DFT code, r²SCAN DFPT Γ-point phonons, permittivity and Born charges with their ground state (16 atoms, 96 k-points, 800-point k-mesh for the field's response in a reduced basis): 14 min on 16 vCPUs (AMD EPYC).", "pydefect, finite-size charge corrections, 10 runs: 2 s each on 4 vCPUs (AMD EPYC), summing to 20 s.", "Its runs, timed or not, include those on the perfect crystal, and the semilocal search for the defect's structures."]}}